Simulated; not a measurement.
{"series": "Crystals of M(C5H4Me)2 (C5H4Me is Cc1cc[cH-]c1)", "what_changes": "the metal M, or the crystal's form", "about": "These values are gathered from the members' own records, and the series may have further members that aren't given here. A pair of members is compared in the methods that have both. The methods disagree on it if two put it in opposite orders, each by more than any stated margin, and it's otherwise too close to tell if one is within that margin. Signs are counted likewise. A percentage is null where the mean size is within the margin. Agreement between methods doesn't show that they're right.", "quantities": [{"quantity": "the static energy of sublimation, in kJ/mol", "methods_and_checks": ["Plane-wave PAW DFT in VASP 6.6.1, at 520 eV, without spin–orbit coupling. rev-vdW-DF2 relaxed the crystal, with its cell and in its starting symmetry unless a mode at Γ proved clearly unstable, and the free molecule. r²SCAN-D4, r²SCAN+rVV10 and, in all but the dearest crystals, PBE0-D4 are single points on those structures. The compound is taken to stay this crystal and to evaporate whole: melting, other crystal forms, the loss of a ligand and decomposition weren't calculated, so a value doesn't show that it can be sublimed. In a check against measurements, rev-vdW-DF2 met our marks for enthalpies and temperatures, but missed our mark for changes between like compounds. They're mostly halides, carbonyls, cyclopentadienyls and β-diketonates, with no amide or alkoxide. Some vibrations, single points and gases' shapes were redone after its first scores. On 69 measured crystals the enthalpy's mean error was 13% in rev-vdW-DF2, 13% in r²SCAN-D4, 19% in r²SCAN+rVV10 and 11% in PBE0-D4, with biases of +8%, +3%, +17% and +3%. Part of that is the measurements', as two of one compound differ by 13% on average, in the 39 that have several. In rev-vdW-DF2 the change between 92 like pairs was off by 14 kJ/mol (81% of its mean size), with the right sign in 40 of the 53 changes of 10 kJ/mol or more. On 29, the kelvins at which a measured pressure is reached were off by 8%, 12%, 8% and 12%, in that order of methods, and the pressures by a mean 1.0, 1.6, 1.0 and 1.7 powers of ten. For the 16 metal-organics, hypothetical packings included, log10 of the calculated pressure over the measured one averaged +1.2, +1.9, +0.1 and +2.4, and 9 M(acac)3's entropies of sublimation were 12 to 20% too high, which r²SCAN+rVV10's high enthalpies offset. Hypothetical packings were off by 24% in 25 enthalpies and 15% in 6 temperatures, in rev-vdW-DF2. The worst temperature, ZrBr4's, was off by -44%."], "members": [{"member": "Cr(C5H4Me)2 in P2_1/c, COD 2009883", "rev-vdW-DF2": 93.7, "r²SCAN-D4": 85.3, "r²SCAN+rVV10": 98.5, "PBE0-D4": 82.6}, {"member": "Fe(C5H4Me)2 in P2_1/c, COD 2003893", "rev-vdW-DF2": 92.1, "r²SCAN-D4": 83.8, "r²SCAN+rVV10": 96.8, "PBE0-D4": 81.8}, {"member": "Ru(C5H4Me)2 in P2_1/c, hypothetical, packed as its analogue in COD 2003893", "rev-vdW-DF2": 93.8, "r²SCAN-D4": 85.3, "r²SCAN+rVV10": 99.0, "PBE0-D4": 83.4}], "agreement": {"margin": 2.0, "all methods": {"on_each_member's_sign": {"agree": 3, "disagree": 0}, "on_each_pair's_order": {"agree": 0, "disagree": 0, "too_close_to_tell": 3}}, "r²SCAN-D4 against rev-vdW-DF2": {"on_each_member's_sign": {"agree": 3, "disagree": 0}, "on_each_pair's_order": {"agree": 0, "disagree": 0, "too_close_to_tell": 3}, "mean_difference": -8.4, "mean_absolute_difference_as_percent_of_the_mean_size": 9.0, "mean_absolute_difference_in_changes_between_members_as_percent_of_their_mean_size": null}, "r²SCAN+rVV10 against rev-vdW-DF2": {"on_each_member's_sign": {"agree": 3, "disagree": 0}, "on_each_pair's_order": {"agree": 0, "disagree": 0, "too_close_to_tell": 3}, "mean_difference": 4.9, "mean_absolute_difference_as_percent_of_the_mean_size": 5.3, "mean_absolute_difference_in_changes_between_members_as_percent_of_their_mean_size": null}, "PBE0-D4 against rev-vdW-DF2": {"on_each_member's_sign": {"agree": 3, "disagree": 0}, "on_each_pair's_order": {"agree": 0, "disagree": 0, "too_close_to_tell": 3}, "mean_difference": -10.6, "mean_absolute_difference_as_percent_of_the_mean_size": 11.4, "mean_absolute_difference_in_changes_between_members_as_percent_of_their_mean_size": null}}}, {"quantity": "the temperature at which the crystal's vapour pressure is 133 Pa, in K", "methods_and_checks": ["Plane-wave PAW DFT in VASP 6.6.1, at 520 eV, without spin–orbit coupling. rev-vdW-DF2 relaxed the crystal, with its cell and in its starting symmetry unless a mode at Γ proved clearly unstable, and the free molecule. r²SCAN-D4, r²SCAN+rVV10 and, in all but the dearest crystals, PBE0-D4 are single points on those structures. The compound is taken to stay this crystal and to evaporate whole: melting, other crystal forms, the loss of a ligand and decomposition weren't calculated, so a value doesn't show that it can be sublimed. Every method shares rev-vdW-DF2's harmonic vibrations. The crystal has no thermal expansion or disorder, which overstates the entropy of sublimation and the pressure. The gas is ideal, with one conformer and any mirror image. Above its melting point the real pressure is the liquid's, which is lower. In a check against measurements, rev-vdW-DF2 met our marks for enthalpies and temperatures, but missed our mark for changes between like compounds. They're mostly halides, carbonyls, cyclopentadienyls and β-diketonates, with no amide or alkoxide. Some vibrations, single points and gases' shapes were redone after its first scores. On 69 measured crystals the enthalpy's mean error was 13% in rev-vdW-DF2, 13% in r²SCAN-D4, 19% in r²SCAN+rVV10 and 11% in PBE0-D4, with biases of +8%, +3%, +17% and +3%. Part of that is the measurements', as two of one compound differ by 13% on average, in the 39 that have several. In rev-vdW-DF2 the change between 92 like pairs was off by 14 kJ/mol (81% of its mean size), with the right sign in 40 of the 53 changes of 10 kJ/mol or more. On 29, the kelvins at which a measured pressure is reached were off by 8%, 12%, 8% and 12%, in that order of methods, and the pressures by a mean 1.0, 1.6, 1.0 and 1.7 powers of ten. For the 16 metal-organics, hypothetical packings included, log10 of the calculated pressure over the measured one averaged +1.2, +1.9, +0.1 and +2.4, and 9 M(acac)3's entropies of sublimation were 12 to 20% too high, which r²SCAN+rVV10's high enthalpies offset. Hypothetical packings were off by 24% in 25 enthalpies and 15% in 6 temperatures, in rev-vdW-DF2. The worst temperature, ZrBr4's, was off by -44%."], "members": [{"member": "Cr(C5H4Me)2 in P2_1/c, COD 2009883", "rev-vdW-DF2": 343.0, "r²SCAN-D4": 311.0, "r²SCAN+rVV10": 362.0, "PBE0-D4": 300.0}, {"member": "Fe(C5H4Me)2 in P2_1/c, COD 2003893", "rev-vdW-DF2": 345.0, "r²SCAN-D4": 312.0, "r²SCAN+rVV10": 364.0, "PBE0-D4": 304.0}, {"member": "Ru(C5H4Me)2 in P2_1/c, hypothetical, packed as its analogue in COD 2003893", "rev-vdW-DF2": 348.0, "r²SCAN-D4": 314.0, "r²SCAN+rVV10": 368.0, "PBE0-D4": 307.0}], "agreement": {"margin": 5.0, "all methods": {"on_each_member's_sign": {"agree": 3, "disagree": 0}, "on_each_pair's_order": {"agree": 0, "disagree": 0, "too_close_to_tell": 3}}, "r²SCAN-D4 against rev-vdW-DF2": {"on_each_member's_sign": {"agree": 3, "disagree": 0}, "on_each_pair's_order": {"agree": 0, "disagree": 0, "too_close_to_tell": 3}, "mean_difference": -33.0, "mean_absolute_difference_as_percent_of_the_mean_size": 9.6, "mean_absolute_difference_in_changes_between_members_as_percent_of_their_mean_size": null}, "r²SCAN+rVV10 against rev-vdW-DF2": {"on_each_member's_sign": {"agree": 3, "disagree": 0}, "on_each_pair's_order": {"agree": 0, "disagree": 0, "too_close_to_tell": 3}, "mean_difference": 19.3, "mean_absolute_difference_as_percent_of_the_mean_size": 5.6, "mean_absolute_difference_in_changes_between_members_as_percent_of_their_mean_size": null}, "PBE0-D4 against rev-vdW-DF2": {"on_each_member's_sign": {"agree": 3, "disagree": 0}, "on_each_pair's_order": {"agree": 0, "disagree": 0, "too_close_to_tell": 3}, "mean_difference": -41.7, "mean_absolute_difference_as_percent_of_the_mean_size": 12.1, "mean_absolute_difference_in_changes_between_members_as_percent_of_their_mean_size": null}}}]}